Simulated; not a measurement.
{"formula": "Nd3RuO7", "space_group": "Amm2", "property": "band gap", "method": {"name": "HSE06, without phonons or spin–orbit coupling", "program": "our DFT code", "known_error": "In our one test on a magnet of a 4d or 5d metal HSE06's gap was about 2 eV wider than the measured one, and in 44 magnetic insulators of 3d metals it missed by 0.7 eV on average."}, "notes": ["Whether the gap is direct is judged in the zone of the magnetic cell, which is twice as large as the crystal's primitive cell and folds its bands.", "Real 4f levels can lie within the gap, and absorb light below it.", "Excitations within a partly filled d shell can absorb light far below this gap.", "The remaining notes are on the crystal's structure and ground state.", "Nd is calculated as trivalent, with its 4f electrons held in the core, so their moment and levels are left out. Its PAW file is pslibrary's, regenerated with an added f projector that was set by agreement with VASP.", "r²SCAN can choose the wrong magnetic order, or give one to a crystal that really has none."], "caution": "The crystal's structure or ground state is in some doubt; see the notes after the results.", "values": {"band_gap_eV": 2.52, "gap_type": "indirect", "least_direct_gap_eV": 2.62}, "structure": {"cell": {"a": 7.514, "b": 10.922, "c": 7.504}, "sites": [["Nd", "4c", 0.2475, 0, 0], ["Nd", "4d", 0, 0.2184, 0.3386], ["Nd", "4e", 0.5, 0.2252, 0.7234], ["Ru", "4c", 0.2515, 0, 0.5347], ["O", "2a", 0, 0, 0.4583], ["O", "2b", 0.5, 0, 0.6216], ["O", "4d", 0, 0.1331, 0.0582], ["O", "4e", 0.5, 0.1308, 0.0027], ["O", "8f", 0.2111, 0.1248, 0.7229], ["O", "8f", 0.2934, 0.127, 0.3628]], "relaxed_in": "r²SCAN", "starting_structure": "a calculated one from the Materials Project"}, "ground_state": {"method": "r²SCAN", "program": "our DFT code", "energy_above_hull_meV_per_atom": 0, "band_gap_eV": 1.25, "magnetic_order_without_4f_moments": "antiferromagnetic"}, "notes_on_the_results": {"notes": ["The remaining notes are on the crystal's structure and ground state.", "The crystal's relaxation began in space group Cmcm with 22 atoms in the primitive cell, and didn't keep that symmetry.", "The pattern of the opposed spins is in doubt, since the order that was lowest in rougher runs seems to lack a change of structure by which the ground state gained.", "The ground state leaves out spin–orbit coupling, which is strong on Ru, and can change or remove the moments, and with them the order and any gap."]}, "run_times": {"this_property": ["Our DFT code, HSE06 single point with band energies (44 atoms, 18 k-points, bands at 4 k-points, spin-polarised): 18 min on 32 vCPUs (AMD EPYC)."]}}